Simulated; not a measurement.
{"formula": "Sc3S2", "space_group": "R-3m", "property": "electron–phonon coupling and superconductivity", "method": {"name": "An attempt at harmonic phonons and their coupling to the electrons by linear response in r²SCAN, without spin–orbit coupling, and then at the isotropic Eliashberg equations, with an assumed μ* of 0.13, the conventional value (arXiv:cond-mat/9604124), which we take at the phonons' root mean square energy", "program": "dft", "known_error": "In our tests on 39 superconductors it gave 0.3 to 5.5 times the measured transition temperature, and typically 1.3 times, on 20 its λ was typically 1.5 times the value inferred from experiment, and a few metals that hardly superconduct, or don't, got transitions of up to 12 K."}, "notes": ["Spin fluctuations are left out, and if they are strong here they would lower the transition, or remove it."], "caution": "Some of these results are doubtful; see the notes after them.", "values": {"electron_phonon_coupling_lambda": null, "superconducting_temperature_K": null}, "structure": {"cell": {"a": 3.587, "c": 26.326}, "sites": [["Sc", "3a", 0, 0, 0], ["Sc", "6c", 0, 0, 0.2157], ["S", "6c", 0, 0, 0.392]], "relaxed_in": "r²SCAN", "starting_structure": "a calculated one from the Alexandria database"}, "ground_state": {"method": "r²SCAN", "program": "dft", "energy_above_hull_meV_per_atom": 8, "magnetic_order": "ferromagnetic"}, "notes_on_the_results": {"notes": ["No value is given. The ground state has moments, which a run in PBEsol didn't keep, and this calculation is of the crystal without them.", "The run's numbers follow all the same. They may be far off.", "The DFT code relaxed the crystal again in r²SCAN, where its volume is 0.2% larger. Linear response gave its harmonic phonons and their coupling to the electrons, on a mesh that stands for a supercell 12 Å wide. The electrons' smearing of 0.4 eV, with which the phonons were calculated, can hide a weak charge-density wave. For the sums over the Fermi surface, the phonons and their coupling were interpolated onto a much denser mesh.", "Coupling: λ = 0.39, with 0.78 states per eV per atom at r²SCAN's Fermi level. The phonons that couple have a logarithmic mean of 20.2 meV and a root mean square of 22.8 meV, so λ⟨ω²⟩ = 205 meV². That product goes inversely as the mass of the atoms that move, so it weighs light atoms most, and compares the strength of scattering only between crystals of like masses. The highest phonon is 41.5 meV.", "Phonons under 19.4 meV give half of λ. By wavevector, the 36% of the zone that couples most strongly gives half. The three lowest of the 15 branches give 42%. By the atoms that move, Sc gives 0.30 and S gives 0.09.", "Transition: the isotropic Eliashberg equations give 0.34 K with an assumed repulsion of μ* = 0.13 at the phonons' root mean square energy, 0.83 K with 0.10 and 0.10 K with 0.16. McMillan's formula gives 0.38 K, and Allen and Dynes's 0.38 K.", "The anisotropic equations, which let the gap vary over the Fermi surface as it can in a clean crystal, and follow the density of states away from the Fermi level, give 0.35 K. At a quarter of that temperature, the middle 90% of the states at the Fermi level have gaps of 0.042 to 0.065 meV, a spread of 43% of their mean. With a transition under 1 K, that spread is unsure, and isn't among the values.", "The coupling makes the electrons 1 + λ = 1.39 times as heavy, and with that their heat capacity over the temperature is γ = 12.75 mJ/(mol K²) per formula unit. The bands alone give a plasma energy of E = 2.3 eV and a Fermi speed of v = 0.23 × 10⁶ m/s, in the mean over directions. Without defects, the London penetration depth is then ħc√(1 + λ)/E = 101 nm. Mitrović's fit gives a superconducting gap of Δ = 0.0515 meV for the isotropic transition, and so a coherence length of ħv/(πΔ(1 + λ)) = 663 nm.", "With an eighth of the points on the mesh for the Fermi surface, λ comes out within 1%, and the transition within 0.1 K. The full mesh's density of states is within 3% of the converged one. The phonons' own mesh wasn't refined. At q = (0, 0, 1.5) and q = (0.5, 0, 0.5) in the reciprocal axes of the cell that is given, where a distortion would double the primitive cell, the phonons are merely interpolated, so an instability there could be missed.", "The remaining notes are on the crystal's structure and ground state.", "DFT often gives a metal weak moments that the real one lacks, so this one's may not be real."]}, "run_times": {"this_property": ["r²SCAN single point, 2 runs (5 atoms): 5 s (100 k-points) and 5 s (1,024 k-points) on 4 vCPUs.", "r²SCAN relaxation (5 atoms, 432 k-points, 5 steps): 12 s on 4 vCPUs (Intel Xeon 6975P-C).", "r²SCAN DFPT electron–phonon coupling with its ground state, Boltzmann resistivity and Eliashberg equations (5 atoms, 432 k-points, 16-point q-mesh, 8,192-point fine k- and q-mesh): 22 min on 16 vCPUs (Intel Xeon).", "Together these used 6.0 vCPU-hours."]}}